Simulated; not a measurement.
{"formula": "FeRhPd6", "space_group": "P4/mmm", "property": "plasma frequency and Fermi velocity", "method": {"name": "r²SCAN", "program": "The DFT code and BoltzTraP2 26.3.1", "known_error": "In our tests on 28 metals, its plasma frequencies missed the measured ones by 13% in the median and were mostly too high, most of all in the magnets Fe and FeSn, at 1.7 and 2.6 times the measured."}, "notes": ["BoltzTraP2 interpolated the bands from 2754 irreducible k-points. The sums over the Fermi surface are at 300 K, without spin–orbit coupling. The plasma frequency is Drude's, unscreened. All electrons are taken to have one mean free path λ, which isn't calculated. Correlations that make electrons heavier are left out.", "These are the figures of the magnetic order that is given, and can change much with that order.", "The remaining notes are on the crystal's structure and ground state.", "r²SCAN puts the magnetic metals Cr, Fe and Co too low in energy beside many of their compounds, so one that has been made can seem unstable, most of all where that element is among its competing phases.", "r²SCAN can give a metal moments that are too large, or that the real one lacks, and can choose the wrong order."], "caution": "The crystal's structure or ground state is in some doubt; see the notes after the results.", "values": {"plasma_frequency_eV": 5.02, "rms_fermi_velocity_1e5_m_per_s": 3.7, "resistivity_times_mean_free_path_1e-16_ohm_m2": 9.76, "lowest_plasma_frequency_eV": 4.83, "highest_plasma_frequency_eV": 5.11, "resistivity_times_mean_free_path_along_best_axis_1e-16_ohm_m2": 9.42, "resistivity_times_mean_free_path_along_worst_axis_1e-16_ohm_m2": 10.5, "spin_polarisation_of_current_percent": 35}, "structure": {"cell": {"a": 3.878, "c": 7.754}, "sites": [["Fe", "1a", 0, 0, 0], ["Rh", "1b", 0, 0, 0.5], ["Pd", "1c", 0.5, 0.5, 0], ["Pd", "1d", 0.5, 0.5, 0.5], ["Pd", "4i", 0, 0.5, 0.2452]], "relaxed_in": "r²SCAN", "starting_structure": "a calculated one from the Alexandria database"}, "ground_state": {"method": "r²SCAN", "program": "dft", "energy_above_hull_meV_per_atom": 68, "magnetic_order": "ferromagnetic"}, "notes_on_the_results": {"notes": ["The plasma frequency is 5.11 eV in the ab plane and 4.83 along c, with a root mean square of 5.02.", "The resistivity times λ is 9.42 × 10⁻¹⁶ Ω m² in the ab plane and 10.5 along c, with a harmonic mean of 9.76.", "The mean plasma frequency is 4.12 eV for the majority spin and 2.87 eV for the minority spin, which add in squares. In these sums the two spins have 0.17 and 0.86 states per eV and atom, with root-mean-square velocities of 7.53 and 2.31 × 10⁵ m/s. With one relaxation time, the current's spin polarisation is 35%, in favour of the majority spin.", "The remaining notes are on the crystal's structure and ground state.", "The ground state leaves out spin–orbit coupling, which is strong on Rh, and can change or remove the moments, and with them the order and any gap."]}, "run_times": {"this_property": ["r²SCAN single point with band energies, 16 runs (8 atoms, 784 k-points, spin-polarised): from 14 s (bands at 72 k-points) to 31 s (bands at 459 k-points) on 16 vCPUs, summing to 5.9 min.", "BoltzTraP2, band interpolation and Boltzmann transport, 5 runs (8 atoms, 19 bands): from 35 s (175 irreducible k-points) to 1.8 min (2,754 irreducible k-points) on 4 vCPUs (AMD EPYC), summing to 4.8 min.", "Together these used 1.9 vCPU-hours."]}}